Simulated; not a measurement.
{"material": "amorphous Si₀.₉Hf₀.₁O₁.₄₅N₀.₃₆ on 4H-SiC", "family": "amorphous insulators on GaN and silicon carbide", "design": {"channel": "4H-SiC", "host": "Si", "guest": "Hf", "share": 0.1, "nitrogen": 0.2}, "what": "one periodic stack of amorphous Si₀.₉Hf₀.₁O₁.₄₅N₀.₃₆ and 4H-SiC(0001), with two interfaces", "formula": "Hf4C120H24N16O66Si155", "method": "Quenched from the melt with the learned potential PET-MAD, and partly relaxed in r²SCAN with the channel's inner planes held. The barriers use this stack's line-up, HSE06 edges for the channel, and dielectric-dependent PBE0 edges for the vibrating glass. The channel is two mirrored halves, whose backs are capped with hydrogen and face each other across a gap.", "check_against_measurements": {"summary": "Barriers for holes were compared with 18 photoemission values from three groups, mostly of simple oxides on GaN. A change of insulator within one group's values was 0.63 eV off, against 1.03 eV for predicting no change, but among the metal oxides alone it was hardly better than predicting no change. Barriers for electrons failed the same check (1.6 eV off, no better than no change), and oxynitrides, the interface's own dipole and the other properties are unchecked.", "properties": {"barrier for holes": {"bar": "missed, with an error in a change of 0.63 eV, where 0.5 was allowed and predicting no change gives 1.03", "least_change_taken_as_resolved": "0.65 eV"}}, "failed": {"barrier for electrons": "an error in a change of 1.63 eV, against a bar of 0.50 and 1.60 for predicting no change"}}, "known_limit": "Against 12 measured cases on GaN and SiC, ten of this method's conduction edges were within about 0.8 eV, as often high as low. MgO's was about 3 eV too low, and that of an oxide of Al and Ti 1.5 eV too high. So a change in the barrier for electrons between insulators was no better than predicting none.", "caveats": ["By our own rule, a cell is partly crystallised if its cations' strongest Bragg peak is over half a perfect crystal's. Glassy ones have 0.15 to 0.4 of it, and some lie between.", "The hybrid's gaps of these glasses can miss those of real films by about 2 eV either way. Silica's is 9.9 eV against a measured 8.9 (Afanas'ev and Stesmans, 2000), and MgO's barriers on GaN are 2.3 eV for holes and 0.1 for electrons, against a measured 1.2 and 2.8 (Supardan and colleagues, 2019)."], "against_photoemission": "This very pair wasn't compared. In the check's SiO₂ on 4H-SiC, the insulator's conduction edge over the channel's valence edge is 0.13 eV above one group's measured value, and the barrier for holes is 0.88 eV above one group's measured value. Nitrogen moves the valence edge, and this design may miss by another amount.", "quench_ps": 13.8, "partly_crystallised": false, "strongest_bragg_peak_of_the_cations": 0.272, "barriers_ev": {"electrons": 1.531, "holes": 2.919}, "r2scan_gap_at_one_k_point_ev": 3.052, "largest_force_left_ev_angstrom": 0.035, "structure_from_learned_potential": {"lattice_angstrom": [[9.228, 5.328, 0.0], [-9.228, 5.328, 0.0], [0.0, 0.0, 45.154]], "sites_fractional": [["Si", 0.9986, 0.5004, 0.6067], ["Si", 0.163, 0.8385, 0.6092], ["Si", 0.9975, 0.0098, 0.609], ["Si", 0.1681, 0.3366, 0.6056], ["Si", 0.3387, 0.6715, 0.6062], ["Si", 0.3396, 0.1729, 0.6098], ["Si", 0.4981, 0.5012, 0.6075], ["Si", 0.6703, 0.8361, 0.6047], ["Si", 0.5034, 0.001, 0.6082], ["Si", 0.6664, 0.3362, 0.6031], ["Si", 0.8372, 0.6688, 0.6079], ["Si", 0.8308, 0.1716, 0.6059], ["C", 0.1667, 0.6709, 0.595], ["C", 0.3343, 0.0025, 0.5959], ["C", 0.1695, 0.1683, 0.5943], ["C", 0.3342, 0.5026, 0.5923], ["C", 0.5028, 0.8369, 0.592], ["C", 0.4988, 0.3359, 0.5922], ["C", 0.6681, 0.6658, 0.5938], ["C", 0.8351, 0.0071, 0.5925], ["C", 0.665, 0.1673, 0.5916], ["C", 0.8363, 0.5045, 0.5918], ["C", 0.9988, 0.8403, 0.5943], ["C", 0.001, 0.3355, 0.5927], ["Si", 0.1664, 0.6677, 0.5519], ["Si", 0.3334, 0.0007, 0.5524], ["Si", 0.1674, 0.1663, 0.5518], ["Si", 0.3339, 0.5004, 0.5509], ["Si", 0.5004, 0.8342, 0.5509], ["Si", 0.4989, 0.3335, 0.5509], ["Si", 0.6667, 0.6656, 0.5515], ["Si", 0.8341, 0.0017, 0.5509], ["Si", 0.666, 0.1658, 0.5506], ["Si", 0.8342, 0.5014, 0.5506], ["Si", 0.9998, 0.835, 0.5519], ["Si", 0.0001, 0.3336, 0.5509], ["C", 0.1667, 0.5, 0.5373], ["C", 0.3333, 0.8333, 0.5373], ["C", 0.1667, 1.0, 0.5373], ["C", 0.3333, 0.3333, 0.5373], ["C", 0.5, 0.6667, 0.5373], ["C", 0.5, 0.1667, 0.5373], ["C", 0.6667, 0.5, 0.5373], ["C", 0.8333, 0.8333, 0.5373], ["C", 0.6667, 1.0, 0.5373], ["C", 0.8333, 0.3333, 0.5373], ["C", 0.0, 0.6667, 0.5373], ["C", 0.0, 0.1667, 0.5373], ["Si", 0.1667, 0.5, 0.4954], ["Si", 0.3333, 0.8333, 0.4954], ["Si", 0.1667, 1.0, 0.4954], ["Si", 0.3333, 0.3333, 0.4954], ["Si", 0.5, 0.6667, 0.4954], ["Si", 0.5, 0.1667, 0.4954], ["Si", 0.6667, 0.5, 0.4954], ["Si", 0.8333, 0.8333, 0.4954], ["Si", 0.6667, 1.0, 0.4954], ["Si", 0.8333, 0.3333, 0.4954], ["Si", 0.0, 0.6667, 0.4954], ["Si", 0.0, 0.1667, 0.4954], ["C", 0.1667, 0.6667, 0.4814], ["C", 0.3333, 0.0, 0.4814], ["C", 0.1667, 0.1667, 0.4814], ["C", 0.3333, 0.5, 0.4814], ["C", 0.5, 0.8333, 0.4814], ["C", 0.5, 0.3333, 0.4814], ["C", 0.6667, 0.6667, 0.4814], ["C", 0.8333, 0.0, 0.4814], ["C", 0.6667, 0.1667, 0.4814], ["C", 0.8333, 0.5, 0.4814], ["C", 0.0, 0.8333, 0.4814], ["C", 0.0, 0.3333, 0.4814], ["Si", 0.1667, 0.6667, 0.4396], ["Si", 0.3333, 0.0, 0.4396], ["Si", 0.1667, 0.1667, 0.4396], ["Si", 0.3333, 0.5, 0.4396], ["Si", 0.5, 0.8333, 0.4396], ["Si", 0.5, 0.3333, 0.4396], ["Si", 0.6667, 0.6667, 0.4396], ["Si", 0.8333, 0.0, 0.4396], ["Si", 0.6667, 0.1667, 0.4396], ["Si", 0.8333, 0.5, 0.4396], ["Si", 0.0, 0.8333, 0.4396], ["Si", 0.0, 0.3333, 0.4396], ["C", 1.0, 0.5, 0.4258], ["C", 0.1667, 0.8333, 0.4258], ["C", 0.0, 0.0, 0.4258], ["C", 0.1667, 0.3333, 0.4258], ["C", 0.3333, 0.6667, 0.4258], ["C", 0.3333, 0.1667, 0.4258], ["C", 0.5, 0.5, 0.4258], ["C", 0.6667, 0.8333, 0.4258], ["C", 0.5, 1.0, 0.4258], ["C", 0.6667, 0.3333, 0.4258], ["C", 0.8333, 0.6667, 0.4258], ["C", 0.8333, 0.1667, 0.4258], ["Si", 1.0, 0.5, 0.3839], ["Si", 0.1667, 0.8333, 0.3839], ["Si", 0.0, 0.0, 0.3839], ["Si", 0.1667, 0.3333, 0.3839], ["Si", 0.3333, 0.6667, 0.3839], ["Si", 0.3333, 0.1667, 0.3839], ["Si", 0.5, 0.5, 0.3839], ["Si", 0.6667, 0.8333, 0.3839], ["Si", 0.5, 1.0, 0.3839], ["Si", 0.6667, 0.3333, 0.3839], ["Si", 0.8333, 0.6667, 0.3839], ["Si", 0.8333, 0.1667, 0.3839], ["C", 0.1667, 0.6667, 0.3699], ["C", 0.3333, 0.0, 0.3699], ["C", 0.1667, 0.1667, 0.3699], ["C", 0.3333, 0.5, 0.3699], ["C", 0.5, 0.8333, 0.3699], ["C", 0.5, 0.3333, 0.3699], ["C", 0.6667, 0.6667, 0.3699], ["C", 0.8333, 0.0, 0.3699], ["C", 0.6667, 0.1667, 0.3699], ["C", 0.8333, 0.5, 0.3699], ["C", 0.0, 0.8333, 0.3699], ["C", 0.0, 0.3333, 0.3699], ["H", 0.1667, 0.6667, 0.3462], ["H", 0.3333, 0.0, 0.3462], ["H", 0.1667, 0.1667, 0.3462], ["H", 0.3333, 0.5, 0.3462], ["H", 0.5, 0.8333, 0.3462], ["H", 0.5, 0.3333, 0.3462], ["H", 0.6667, 0.6667, 0.3462], ["H", 0.8333, 0.0, 0.3462], ["H", 0.6667, 0.1667, 0.3462], ["H", 0.8333, 0.5, 0.3462], ["H", 0.0, 0.8333, 0.3462], ["H", 0.0, 0.3333, 0.3462], ["Si", 0.0029, 0.5048, 0.9979], ["Si", 0.168, 0.8342, 0.0005], ["Si", 0.9987, 0.0016, 0.001], ["Si", 0.162, 0.3302, 0.9996], ["Si", 0.3381, 0.6693, 0.0009], ["Si", 0.3331, 0.1658, 0.0016], ["Si", 0.4978, 0.4965, 0.999], ["Si", 0.6626, 0.8456, 0.0023], ["Si", 0.4981, 0.002, 0.0018], ["Si", 0.6768, 0.3432, 0.9966], ["Si", 0.8303, 0.6713, 0.9972], ["Si", 0.8346, 0.1696, 0.0006], ["C", 0.1685, 0.6678, 0.0134], ["C", 0.3317, 0.0002, 0.0158], ["C", 0.1668, 0.1677, 0.0143], ["C", 0.3313, 0.497, 0.0134], ["C", 0.4955, 0.836, 0.0165], ["C", 0.5045, 0.3338, 0.0128], ["C", 0.6637, 0.6714, 0.0118], ["C", 0.8344, 0.0037, 0.0154], ["C", 0.6679, 0.1713, 0.0123], ["C", 0.8366, 0.5073, 0.0128], ["C", 0.999, 0.8339, 0.0127], ["C", 0.9998, 0.3372, 0.014], ["Si", 0.1667, 0.6665, 0.0554], ["Si", 0.3329, 0.9996, 0.0566], ["Si", 0.1667, 0.1671, 0.056], ["Si", 0.3327, 0.4989, 0.0555], ["Si", 0.4987, 0.8336, 0.057], ["Si", 0.5016, 0.3336, 0.0552], ["Si", 0.6663, 0.6672, 0.0549], ["Si", 0.8337, 0.0009, 0.0564], ["Si", 0.6672, 0.1684, 0.0552], ["Si", 0.8339, 0.5013, 0.0549], ["Si", 0.9995, 0.8328, 0.0553], ["Si", 0.0001, 0.3346, 0.0555], ["C", 0.1667, 0.5, 0.0696], ["C", 0.3333, 0.8333, 0.0696], ["C", 0.1667, 1.0, 0.0696], ["C", 0.3333, 0.3333, 0.0696], ["C", 0.5, 0.6667, 0.0696], ["C", 0.5, 0.1667, 0.0696], ["C", 0.6667, 0.5, 0.0696], ["C", 0.8333, 0.8333, 0.0696], ["C", 0.6667, 1.0, 0.0696], ["C", 0.8333, 0.3333, 0.0696], ["C", 0.0, 0.6667, 0.0696], ["C", 0.0, 0.1667, 0.0696], ["Si", 0.1667, 0.5, 0.1115], ["Si", 0.3333, 0.8333, 0.1115], ["Si", 0.1667, 1.0, 0.1115], ["Si", 0.3333, 0.3333, 0.1115], ["Si", 0.5, 0.6667, 0.1115], ["Si", 0.5, 0.1667, 0.1115], ["Si", 0.6667, 0.5, 0.1115], ["Si", 0.8333, 0.8333, 0.1115], ["Si", 0.6667, 1.0, 0.1115], ["Si", 0.8333, 0.3333, 0.1115], ["Si", 0.0, 0.6667, 0.1115], ["Si", 0.0, 0.1667, 0.1115], ["C", 0.1667, 0.6667, 0.1255], ["C", 0.3333, 0.0, 0.1255], ["C", 0.1667, 0.1667, 0.1255], ["C", 0.3333, 0.5, 0.1255], ["C", 0.5, 0.8333, 0.1255], ["C", 0.5, 0.3333, 0.1255], ["C", 0.6667, 0.6667, 0.1255], ["C", 0.8333, 0.0, 0.1255], ["C", 0.6667, 0.1667, 0.1255], ["C", 0.8333, 0.5, 0.1255], ["C", 0.0, 0.8333, 0.1255], ["C", 0.0, 0.3333, 0.1255], ["Si", 0.1667, 0.6667, 0.1673], ["Si", 0.3333, 0.0, 0.1673], ["Si", 0.1667, 0.1667, 0.1673], ["Si", 0.3333, 0.5, 0.1673], ["Si", 0.5, 0.8333, 0.1673], ["Si", 0.5, 0.3333, 0.1673], ["Si", 0.6667, 0.6667, 0.1673], ["Si", 0.8333, 0.0, 0.1673], ["Si", 0.6667, 0.1667, 0.1673], ["Si", 0.8333, 0.5, 0.1673], ["Si", 0.0, 0.8333, 0.1673], ["Si", 0.0, 0.3333, 0.1673], ["C", 1.0, 0.5, 0.1811], ["C", 0.1667, 0.8333, 0.1811], ["C", 0.0, 0.0, 0.1811], ["C", 0.1667, 0.3333, 0.1811], ["C", 0.3333, 0.6667, 0.1811], ["C", 0.3333, 0.1667, 0.1811], ["C", 0.5, 0.5, 0.1811], ["C", 0.6667, 0.8333, 0.1811], ["C", 0.5, 1.0, 0.1811], ["C", 0.6667, 0.3333, 0.1811], ["C", 0.8333, 0.6667, 0.1811], ["C", 0.8333, 0.1667, 0.1811], ["Si", 1.0, 0.5, 0.223], ["Si", 0.1667, 0.8333, 0.223], ["Si", 0.0, 0.0, 0.223], ["Si", 0.1667, 0.3333, 0.223], ["Si", 0.3333, 0.6667, 0.223], ["Si", 0.3333, 0.1667, 0.223], ["Si", 0.5, 0.5, 0.223], ["Si", 0.6667, 0.8333, 0.223], ["Si", 0.5, 1.0, 0.223], ["Si", 0.6667, 0.3333, 0.223], ["Si", 0.8333, 0.6667, 0.223], ["Si", 0.8333, 0.1667, 0.223], ["C", 0.1667, 0.6667, 0.237], ["C", 0.3333, 0.0, 0.237], ["C", 0.1667, 0.1667, 0.237], ["C", 0.3333, 0.5, 0.237], ["C", 0.5, 0.8333, 0.237], ["C", 0.5, 0.3333, 0.237], ["C", 0.6667, 0.6667, 0.237], ["C", 0.8333, 0.0, 0.237], ["C", 0.6667, 0.1667, 0.237], ["C", 0.8333, 0.5, 0.237], ["C", 0.0, 0.8333, 0.237], ["C", 0.0, 0.3333, 0.237], ["H", 0.1667, 0.6667, 0.2607], ["H", 0.3333, 0.0, 0.2607], ["H", 0.1667, 0.1667, 0.2607], ["H", 0.3333, 0.5, 0.2607], ["H", 0.5, 0.8333, 0.2607], ["H", 0.5, 0.3333, 0.2607], ["H", 0.6667, 0.6667, 0.2607], ["H", 0.8333, 0.0, 0.2607], ["H", 0.6667, 0.1667, 0.2607], ["H", 0.8333, 0.5, 0.2607], ["H", 0.0, 0.8333, 0.2607], ["H", 0.0, 0.3333, 0.2607], ["O", 0.8203, 0.1911, 0.6426], ["O", 0.0333, 0.6818, 0.6931], ["O", 0.221, 0.2419, 0.7505], ["Si", 0.1761, 0.7146, 0.7118], ["N", 0.8911, 0.8228, 0.905], ["N", 0.8861, 0.7116, 0.8506], ["Si", 0.5458, 0.3602, 0.6594], ["Si", 0.3332, 0.0007, 0.9526], ["N", 0.7344, 0.4373, 0.7463], ["Si", 0.819, 0.3379, 0.6557], ["O", 0.7702, 0.7283, 0.7545], ["N", 0.8266, 0.6623, 0.9586], ["Si", 0.5172, 0.7895, 0.9444], ["Si", 0.7428, 0.0631, 0.7274], ["N", 0.361, 0.6707, 0.9633], ["O", 0.2259, 0.0303, 0.776], ["O", 0.4384, 0.1098, 0.8125], ["Si", 0.4776, 0.4477, 0.9279], ["Si", 0.4239, 0.5656, 0.7767], ["Si", 0.5377, 0.5834, 0.8431], ["N", 0.4829, 0.4794, 0.6465], ["O", 0.131, 0.3305, 0.8542], ["O", 0.1182, 0.7869, 0.8861], ["Hf", 0.197, 0.5018, 0.9398], ["O", 0.4946, 0.1758, 0.7202], ["Si", 0.0197, 0.1797, 0.8365], ["O", 0.4224, 0.2851, 0.9164], ["N", 0.8185, 0.0354, 0.6966], ["O", 0.6913, 0.8456, 0.64], ["O", 0.9891, 0.0144, 0.9649], ["O", 0.137, 0.6347, 0.7441], ["Si", 0.3682, 0.803, 0.8266], ["O", 0.572, 0.7521, 0.6929], ["Si", 0.116, 0.4787, 0.7542], ["O", 0.1545, 0.0839, 0.8975], ["O", 0.989, 0.0366, 0.645], ["O", 0.4007, 0.5033, 0.8648], ["O", 0.4489, 0.9732, 0.7632], ["O", 0.2699, 0.6562, 0.6967], ["O", 0.6155, 0.4852, 0.8429], ["O", 0.3393, 0.0097, 0.9164], ["O", 0.5191, 0.9951, 0.644], ["O", 0.2777, 0.8927, 0.717], ["O", 0.7145, 0.3739, 0.9602], ["O", 0.8497, 0.4456, 0.8393], ["Si", 0.8222, 0.883, 0.7704], ["Si", 0.7989, 0.3363, 0.7648], ["Si", 0.2453, 0.4976, 0.8641], ["N", 0.3187, 0.3867, 0.6945], ["O", 0.1842, 0.5443, 0.8944], ["O", 0.8481, 0.1659, 0.9644], ["Si", 0.7837, 0.2777, 0.8288], ["O", 0.4483, 0.8297, 0.9163], ["Hf", 0.398, 0.5988, 0.6782], ["O", 0.3263, 0.1396, 0.9654], ["N", 0.9427, 0.0145, 0.8573], ["O", 0.9701, 0.4115, 0.774], ["O", 0.4643, 0.7206, 0.7613], ["O", 0.4977, 0.4739, 0.9636], ["O", 0.3605, 0.6745, 0.6413], ["O", 0.7977, 0.3354, 0.6903], ["Si", 0.3362, 0.9881, 0.7893], ["Si", 0.9791, 0.0051, 0.895], ["O", 0.1775, 0.3369, 0.6421], ["O", 0.945, 0.1109, 0.9155], ["Si", 0.8315, 0.8407, 0.842], ["O", 0.1899, 0.8543, 0.9639], ["N", 0.7461, 0.2145, 0.7377], ["O", 0.4763, 0.0022, 0.9653], ["O", 0.2624, 0.8295, 0.8043], ["Hf", 0.6308, 0.9309, 0.6705], ["O", 0.7177, 0.2665, 0.7962], ["Si", 0.7841, 0.5515, 0.8318], ["O", 0.5233, 0.8768, 0.8089], ["Si", 0.6716, 0.3187, 0.7154], ["N", 0.2866, 0.6583, 0.8473], ["N", 0.6717, 0.3398, 0.6407], ["O", 0.1031, 0.1655, 0.8067], ["Si", 0.5477, 0.8837, 0.7733], ["N", 0.0094, 0.5182, 0.9593], ["O", 0.4106, 0.9284, 0.8539], ["Si", 0.1834, 0.2856, 0.718], ["O", 0.4704, 0.5884, 0.8111], ["O", 0.3888, 0.1541, 0.8667], ["O", 0.7706, 0.5699, 0.7966], ["O", 0.8889, 0.2101, 0.8281], ["O", 0.0981, 0.1386, 0.6987], ["Si", 0.3033, 0.3224, 0.6596], ["O", 0.6425, 0.8908, 0.9688], ["Si", 0.9945, 0.7631, 0.6672], ["Si", 0.1336, 0.1157, 0.7743], ["O", 0.6296, 0.7517, 0.9282], ["O", 0.2486, 0.486, 0.7742], ["O", 0.9821, 0.0005, 0.7593], ["O", 0.8583, 0.6694, 0.6444], ["O", 0.6017, 0.3975, 0.693], ["O", 0.829, 0.8681, 0.8063], ["Si", 0.4405, 0.0102, 0.7253], ["O", 0.5205, 0.5005, 0.7629], ["O", 0.0952, 0.3699, 0.7269], ["O", 0.6579, 0.7517, 0.8513], ["O", 0.3555, 0.4858, 0.9197], ["N", 0.1359, 0.3097, 0.9612], ["Si", 0.9816, 0.1523, 0.9505], ["O", 0.9705, 0.4737, 0.6428], ["O", 0.8915, 0.5671, 0.9092], ["N", 0.3628, 0.2064, 0.6488], ["O", 0.6398, 0.5411, 0.9136], ["O", 0.9512, 0.8643, 0.6864], ["N", 0.7192, 0.9628, 0.7603], ["Hf", 0.2915, 0.7735, 0.8876], ["Si", 0.697, 0.5566, 0.7638], ["Si", 0.9571, 0.0178, 0.6814], ["O", 0.6491, 0.1829, 0.8513], ["Si", 0.4783, 0.1047, 0.8467], ["O", 0.5633, 0.9744, 0.7135], ["Si", 0.8617, 0.5246, 0.9457], ["Si", 0.7497, 0.7033, 0.9282], ["O", 0.139, 0.8385, 0.6455], ["Si", 0.323, 0.1386, 0.8996], ["Si", 0.945, 0.7122, 0.8875]]}, "structure_after_r2scan": {"lattice_angstrom": [[9.228, 5.328, 0.0], [-9.228, 5.328, 0.0], [0.0, 0.0, 45.154]], "sites_fractional": [["Si", 0.9977, 0.4967, 0.6067], ["Si", 0.1621, 0.8341, 0.6093], ["Si", 0.9971, 0.0058, 0.6087], ["Si", 0.1674, 0.3334, 0.6055], ["Si", 0.3402, 0.6697, 0.6065], ["Si", 0.3383, 0.1681, 0.6091], ["Si", 0.4976, 0.4971, 0.6076], ["Si", 0.6711, 0.8335, 0.6047], ["Si", 0.5032, 0.9982, 0.608], ["Si", 0.6664, 0.3334, 0.603], ["Si", 0.8365, 0.6653, 0.6075], ["Si", 0.8307, 0.1687, 0.6058], ["C", 0.167, 0.6677, 0.5954], ["C", 0.3334, 0.9985, 0.5957], ["C", 0.1687, 0.1656, 0.5941], ["C", 0.3337, 0.5003, 0.5926], ["C", 0.5034, 0.8346, 0.592], ["C", 0.4985, 0.3328, 0.5921], ["C", 0.6673, 0.6627, 0.5938], ["C", 0.8348, 0.0042, 0.5925], ["C", 0.6649, 0.165, 0.5915], ["C", 0.836, 0.5017, 0.5916], ["C", 0.9988, 0.8373, 0.5942], ["C", 0.0011, 0.3329, 0.5927], ["Si", 0.1664, 0.6669, 0.552], ["Si", 0.3332, 0.9998, 0.5523], ["Si", 0.1672, 0.1657, 0.5517], ["Si", 0.3339, 0.5001, 0.5511], ["Si", 0.5006, 0.8339, 0.5509], ["Si", 0.499, 0.333, 0.5509], ["Si", 0.6665, 0.6649, 0.5515], ["Si", 0.834, 0.0013, 0.5509], ["Si", 0.6659, 0.1653, 0.5506], ["Si", 0.8342, 0.5009, 0.5506], ["Si", 0.9997, 0.8345, 0.5519], ["Si", 0.0001, 0.3332, 0.5509], ["C", 0.1667, 0.5, 0.5373], ["C", 0.3333, 0.8333, 0.5373], ["C", 0.1667, 1.0, 0.5373], ["C", 0.3333, 0.3333, 0.5373], ["C", 0.5, 0.6667, 0.5373], ["C", 0.5, 0.1667, 0.5373], ["C", 0.6667, 0.5, 0.5373], ["C", 0.8333, 0.8333, 0.5373], ["C", 0.6667, 1.0, 0.5373], ["C", 0.8333, 0.3333, 0.5373], ["C", 0.0, 0.6667, 0.5373], ["C", 0.0, 0.1667, 0.5373], ["Si", 0.1667, 0.5, 0.4954], ["Si", 0.3333, 0.8333, 0.4954], ["Si", 0.1667, 1.0, 0.4954], ["Si", 0.3333, 0.3333, 0.4954], ["Si", 0.5, 0.6667, 0.4954], ["Si", 0.5, 0.1667, 0.4954], ["Si", 0.6667, 0.5, 0.4954], ["Si", 0.8333, 0.8333, 0.4954], ["Si", 0.6667, 1.0, 0.4954], ["Si", 0.8333, 0.3333, 0.4954], ["Si", 0.0, 0.6667, 0.4954], ["Si", 0.0, 0.1667, 0.4954], ["C", 0.1667, 0.6667, 0.4814], ["C", 0.3333, 0.0, 0.4814], ["C", 0.1667, 0.1667, 0.4814], ["C", 0.3333, 0.5, 0.4814], ["C", 0.5, 0.8333, 0.4814], ["C", 0.5, 0.3333, 0.4814], ["C", 0.6667, 0.6667, 0.4814], ["C", 0.8333, 0.0, 0.4814], ["C", 0.6667, 0.1667, 0.4814], ["C", 0.8333, 0.5, 0.4814], ["C", 0.0, 0.8333, 0.4814], ["C", 0.0, 0.3333, 0.4814], ["Si", 0.1667, 0.6667, 0.4396], ["Si", 0.3333, 0.0, 0.4396], ["Si", 0.1667, 0.1667, 0.4396], ["Si", 0.3333, 0.5, 0.4396], ["Si", 0.5, 0.8333, 0.4396], ["Si", 0.5, 0.3333, 0.4396], ["Si", 0.6667, 0.6667, 0.4396], ["Si", 0.8333, 0.0, 0.4396], ["Si", 0.6667, 0.1667, 0.4396], ["Si", 0.8333, 0.5, 0.4396], ["Si", 0.0, 0.8333, 0.4396], ["Si", 0.0, 0.3333, 0.4396], ["C", 1.0, 0.5, 0.4258], ["C", 0.1667, 0.8333, 0.4258], ["C", 0.0, 0.0, 0.4258], ["C", 0.1667, 0.3333, 0.4258], ["C", 0.3333, 0.6667, 0.4258], ["C", 0.3333, 0.1667, 0.4258], ["C", 0.5, 0.5, 0.4258], ["C", 0.6667, 0.8333, 0.4258], ["C", 0.5, 1.0, 0.4258], ["C", 0.6667, 0.3333, 0.4258], ["C", 0.8333, 0.6667, 0.4258], ["C", 0.8333, 0.1667, 0.4258], ["Si", 1.0, 0.5, 0.3839], ["Si", 0.1667, 0.8333, 0.3839], ["Si", 0.0, 0.0, 0.3839], ["Si", 0.1667, 0.3333, 0.3839], ["Si", 0.3333, 0.6667, 0.3839], ["Si", 0.3333, 0.1667, 0.3839], ["Si", 0.5, 0.5, 0.3839], ["Si", 0.6667, 0.8333, 0.3839], ["Si", 0.5, 1.0, 0.3839], ["Si", 0.6667, 0.3333, 0.3839], ["Si", 0.8333, 0.6667, 0.3839], ["Si", 0.8333, 0.1667, 0.3839], ["C", 0.1667, 0.6667, 0.3699], ["C", 0.3333, 0.0, 0.3699], ["C", 0.1667, 0.1667, 0.3699], ["C", 0.3333, 0.5, 0.3699], ["C", 0.5, 0.8333, 0.3699], ["C", 0.5, 0.3333, 0.3699], ["C", 0.6667, 0.6667, 0.3699], ["C", 0.8333, 0.0, 0.3699], ["C", 0.6667, 0.1667, 0.3699], ["C", 0.8333, 0.5, 0.3699], ["C", 0.0, 0.8333, 0.3699], ["C", 0.0, 0.3333, 0.3699], ["H", 0.1667, 0.6667, 0.3462], ["H", 0.3333, 0.0, 0.3462], ["H", 0.1667, 0.1667, 0.3462], ["H", 0.3333, 0.5, 0.3462], ["H", 0.5, 0.8333, 0.3462], ["H", 0.5, 0.3333, 0.3462], ["H", 0.6667, 0.6667, 0.3462], ["H", 0.8333, 0.0, 0.3462], ["H", 0.6667, 0.1667, 0.3462], ["H", 0.8333, 0.5, 0.3462], ["H", 0.0, 0.8333, 0.3462], ["H", 0.0, 0.3333, 0.3462], ["Si", 0.0021, 0.5023, 0.9982], ["Si", 0.1673, 0.8322, 0.0007], ["Si", 0.9978, 0.9985, 0.0013], ["Si", 0.1603, 0.3265, 0.9996], ["Si", 0.3376, 0.6666, 0.0009], ["Si", 0.3325, 0.1635, 0.0015], ["Si", 0.4969, 0.4934, 0.999], ["Si", 0.6616, 0.8417, 0.0019], ["Si", 0.4974, 0.9995, 0.0017], ["Si", 0.6756, 0.3398, 0.997], ["Si", 0.8297, 0.6683, 0.9974], ["Si", 0.8334, 0.1662, 0.0004], ["C", 0.1681, 0.6659, 0.0134], ["C", 0.3315, 0.9985, 0.0158], ["C", 0.1662, 0.1649, 0.0142], ["C", 0.3306, 0.4943, 0.0133], ["C", 0.4955, 0.834, 0.0163], ["C", 0.5035, 0.3315, 0.0128], ["C", 0.6628, 0.6684, 0.0117], ["C", 0.833, 0.0006, 0.0152], ["C", 0.6672, 0.1687, 0.0123], ["C", 0.8356, 0.5046, 0.0129], ["C", 0.9982, 0.8314, 0.0127], ["C", 0.9985, 0.3344, 0.0139], ["Si", 0.1668, 0.6662, 0.0554], ["Si", 0.3329, 0.9993, 0.0566], ["Si", 0.1666, 0.1667, 0.0559], ["Si", 0.3324, 0.4982, 0.0554], ["Si", 0.4985, 0.8332, 0.0568], ["Si", 0.5013, 0.3329, 0.0552], ["Si", 0.666, 0.6667, 0.0549], ["Si", 0.8333, 0.0002, 0.0563], ["Si", 0.667, 0.1677, 0.0552], ["Si", 0.8339, 0.5009, 0.055], ["Si", 0.9993, 0.8324, 0.0553], ["Si", 0.9998, 0.334, 0.0555], ["C", 0.1667, 0.5, 0.0696], ["C", 0.3333, 0.8333, 0.0696], ["C", 0.1667, 1.0, 0.0696], ["C", 0.3333, 0.3333, 0.0696], ["C", 0.5, 0.6667, 0.0696], ["C", 0.5, 0.1667, 0.0696], ["C", 0.6667, 0.5, 0.0696], ["C", 0.8333, 0.8333, 0.0696], ["C", 0.6667, 1.0, 0.0696], ["C", 0.8333, 0.3333, 0.0696], ["C", 0.0, 0.6667, 0.0696], ["C", 0.0, 0.1667, 0.0696], ["Si", 0.1667, 0.5, 0.1115], ["Si", 0.3333, 0.8333, 0.1115], ["Si", 0.1667, 1.0, 0.1115], ["Si", 0.3333, 0.3333, 0.1115], ["Si", 0.5, 0.6667, 0.1115], ["Si", 0.5, 0.1667, 0.1115], ["Si", 0.6667, 0.5, 0.1115], ["Si", 0.8333, 0.8333, 0.1115], ["Si", 0.6667, 1.0, 0.1115], ["Si", 0.8333, 0.3333, 0.1115], ["Si", 0.0, 0.6667, 0.1115], ["Si", 0.0, 0.1667, 0.1115], ["C", 0.1667, 0.6667, 0.1255], ["C", 0.3333, 0.0, 0.1255], ["C", 0.1667, 0.1667, 0.1255], ["C", 0.3333, 0.5, 0.1255], ["C", 0.5, 0.8333, 0.1255], ["C", 0.5, 0.3333, 0.1255], ["C", 0.6667, 0.6667, 0.1255], ["C", 0.8333, 0.0, 0.1255], ["C", 0.6667, 0.1667, 0.1255], ["C", 0.8333, 0.5, 0.1255], ["C", 0.0, 0.8333, 0.1255], ["C", 0.0, 0.3333, 0.1255], ["Si", 0.1667, 0.6667, 0.1673], ["Si", 0.3333, 0.0, 0.1673], ["Si", 0.1667, 0.1667, 0.1673], ["Si", 0.3333, 0.5, 0.1673], ["Si", 0.5, 0.8333, 0.1673], ["Si", 0.5, 0.3333, 0.1673], ["Si", 0.6667, 0.6667, 0.1673], ["Si", 0.8333, 0.0, 0.1673], ["Si", 0.6667, 0.1667, 0.1673], ["Si", 0.8333, 0.5, 0.1673], ["Si", 0.0, 0.8333, 0.1673], ["Si", 0.0, 0.3333, 0.1673], ["C", 1.0, 0.5, 0.1811], ["C", 0.1667, 0.8333, 0.1811], ["C", 0.0, 0.0, 0.1811], ["C", 0.1667, 0.3333, 0.1811], ["C", 0.3333, 0.6667, 0.1811], ["C", 0.3333, 0.1667, 0.1811], ["C", 0.5, 0.5, 0.1811], ["C", 0.6667, 0.8333, 0.1811], ["C", 0.5, 1.0, 0.1811], ["C", 0.6667, 0.3333, 0.1811], ["C", 0.8333, 0.6667, 0.1811], ["C", 0.8333, 0.1667, 0.1811], ["Si", 1.0, 0.5, 0.223], ["Si", 0.1667, 0.8333, 0.223], ["Si", 0.0, 0.0, 0.223], ["Si", 0.1667, 0.3333, 0.223], ["Si", 0.3333, 0.6667, 0.223], ["Si", 0.3333, 0.1667, 0.223], ["Si", 0.5, 0.5, 0.223], ["Si", 0.6667, 0.8333, 0.223], ["Si", 0.5, 1.0, 0.223], ["Si", 0.6667, 0.3333, 0.223], ["Si", 0.8333, 0.6667, 0.223], ["Si", 0.8333, 0.1667, 0.223], ["C", 0.1667, 0.6667, 0.237], ["C", 0.3333, 0.0, 0.237], ["C", 0.1667, 0.1667, 0.237], ["C", 0.3333, 0.5, 0.237], ["C", 0.5, 0.8333, 0.237], ["C", 0.5, 0.3333, 0.237], ["C", 0.6667, 0.6667, 0.237], ["C", 0.8333, 0.0, 0.237], ["C", 0.6667, 0.1667, 0.237], ["C", 0.8333, 0.5, 0.237], ["C", 0.0, 0.8333, 0.237], ["C", 0.0, 0.3333, 0.237], ["H", 0.1667, 0.6667, 0.2607], ["H", 0.3333, 0.0, 0.2607], ["H", 0.1667, 0.1667, 0.2607], ["H", 0.3333, 0.5, 0.2607], ["H", 0.5, 0.8333, 0.2607], ["H", 0.5, 0.3333, 0.2607], ["H", 0.6667, 0.6667, 0.2607], ["H", 0.8333, 0.0, 0.2607], ["H", 0.6667, 0.1667, 0.2607], ["H", 0.8333, 0.5, 0.2607], ["H", 0.0, 0.8333, 0.2607], ["H", 0.0, 0.3333, 0.2607], ["O", 0.8203, 0.1875, 0.6424], ["O", 0.0239, 0.6676, 0.6929], ["O", 0.2162, 0.2233, 0.7504], ["Si", 0.1649, 0.6947, 0.7114], ["N", 0.8893, 0.8128, 0.9047], ["N", 0.8793, 0.6952, 0.8505], ["Si", 0.5413, 0.3487, 0.6592], ["Si", 0.3318, 0.9966, 0.9526], ["N", 0.7255, 0.4185, 0.7463], ["Si", 0.817, 0.3316, 0.6557], ["O", 0.7637, 0.7099, 0.7546], ["N", 0.8246, 0.6557, 0.9586], ["Si", 0.5141, 0.7805, 0.944], ["Si", 0.7347, 0.0449, 0.7267], ["N", 0.3585, 0.6642, 0.9632], ["O", 0.215, 0.0074, 0.7756], ["O", 0.428, 0.0894, 0.8121], ["Si", 0.4748, 0.4406, 0.9278], ["Si", 0.4165, 0.5468, 0.7769], ["Si", 0.5313, 0.5652, 0.8432], ["N", 0.4786, 0.4691, 0.6467], ["O", 0.1245, 0.3121, 0.8543], ["O", 0.1138, 0.7723, 0.8858], ["Hf", 0.1947, 0.4948, 0.9398], ["O", 0.4864, 0.1571, 0.7204], ["Si", 0.0134, 0.1622, 0.8361], ["O", 0.4177, 0.2792, 0.9152], ["N", 0.808, 0.0183, 0.6956], ["O", 0.6942, 0.8412, 0.6401], ["O", 0.9883, 0.0094, 0.965], ["O", 0.1278, 0.6152, 0.7437], ["Si", 0.3607, 0.7836, 0.826], ["O", 0.5602, 0.7341, 0.6931], ["Si", 0.108, 0.46, 0.7544], ["O", 0.1522, 0.075, 0.8959], ["O", 0.989, 0.0301, 0.6448], ["O", 0.3933, 0.4849, 0.8647], ["O", 0.4405, 0.9535, 0.7628], ["O", 0.2538, 0.6322, 0.6956], ["O", 0.6095, 0.4676, 0.8429], ["O", 0.336, 0.0032, 0.9165], ["O", 0.5177, 0.9911, 0.6438], ["O", 0.2699, 0.8724, 0.7166], ["O", 0.7143, 0.3682, 0.9606], ["O", 0.8425, 0.427, 0.839], ["Si", 0.8144, 0.8648, 0.7701], ["Si", 0.7912, 0.3179, 0.7644], ["Si", 0.2382, 0.4801, 0.8639], ["N", 0.3123, 0.3708, 0.6946], ["O", 0.1767, 0.5283, 0.894], ["O", 0.8465, 0.1595, 0.9642], ["Si", 0.7776, 0.2598, 0.828], ["O", 0.4422, 0.8174, 0.9156], ["Hf", 0.3889, 0.5825, 0.6777], ["O", 0.3267, 0.1368, 0.9653], ["N", 0.9351, 0.9983, 0.8569], ["O", 0.9619, 0.3927, 0.7741], ["O", 0.4565, 0.7011, 0.7611], ["O", 0.4955, 0.4674, 0.9634], ["O", 0.3722, 0.679, 0.6417], ["O", 0.7924, 0.3235, 0.6904], ["Si", 0.3267, 0.9673, 0.7888], ["Si", 0.9762, 0.9944, 0.8945], ["O", 0.1776, 0.3327, 0.6423], ["O", 0.9441, 0.1015, 0.9153], ["Si", 0.8236, 0.8238, 0.8418], ["O", 0.1885, 0.8512, 0.9641], ["N", 0.7384, 0.1965, 0.7373], ["O", 0.475, 0.9979, 0.9652], ["O", 0.2541, 0.8087, 0.8038], ["Hf", 0.617, 0.9117, 0.6698], ["O", 0.7094, 0.2475, 0.7957], ["Si", 0.778, 0.5342, 0.8318], ["O", 0.5159, 0.8576, 0.8084], ["Si", 0.6635, 0.3016, 0.7152], ["N", 0.2788, 0.6396, 0.8468], ["N", 0.6711, 0.3358, 0.6407], ["O", 0.0972, 0.1463, 0.8065], ["Si", 0.5401, 0.8645, 0.7728], ["N", 0.0091, 0.5142, 0.9594], ["O", 0.4025, 0.9095, 0.8533], ["Si", 0.1781, 0.2689, 0.7181], ["O", 0.4642, 0.5704, 0.8112], ["O", 0.3885, 0.1412, 0.8664], ["O", 0.7641, 0.5518, 0.7966], ["O", 0.8846, 0.1944, 0.8271], ["O", 0.0884, 0.1229, 0.699], ["Si", 0.2992, 0.3102, 0.6596], ["O", 0.6402, 0.8819, 0.9681], ["Si", 0.9904, 0.7529, 0.6668], ["Si", 0.1263, 0.0966, 0.7739], ["O", 0.6283, 0.7455, 0.9273], ["O", 0.241, 0.469, 0.7746], ["O", 0.974, 0.9833, 0.759], ["O", 0.8553, 0.6619, 0.6439], ["O", 0.5918, 0.379, 0.6931], ["O", 0.8189, 0.8495, 0.8061], ["Si", 0.4317, 0.9914, 0.725], ["O", 0.5132, 0.482, 0.763], ["O", 0.0873, 0.3498, 0.7275], ["O", 0.6504, 0.7337, 0.8515], ["O", 0.3547, 0.4821, 0.9197], ["N", 0.1331, 0.3042, 0.961], ["Si", 0.9799, 0.1455, 0.9503], ["O", 0.9678, 0.4683, 0.6429], ["O", 0.8856, 0.556, 0.9093], ["N", 0.3598, 0.1968, 0.6483], ["O", 0.637, 0.5334, 0.9135], ["O", 0.9462, 0.853, 0.686], ["N", 0.7109, 0.9434, 0.7597], ["Hf", 0.2854, 0.7569, 0.8869], ["Si", 0.6897, 0.5383, 0.764], ["Si", 0.9496, 0.0049, 0.6807], ["O", 0.6428, 0.1614, 0.8503], ["Si", 0.4721, 0.0861, 0.8461], ["O", 0.5545, 0.9563, 0.7133], ["Si", 0.8601, 0.5179, 0.946], ["Si", 0.7474, 0.6954, 0.9282], ["O", 0.1361, 0.8306, 0.6456], ["Si", 0.321, 0.1302, 0.8989], ["Si", 0.9403, 0.6996, 0.8873]]}, "definitions": "The barrier for holes is the channel's valence edge less the insulator's, and that for electrons is the insulator's conduction edge less the channel's. By our own rule, the glass's valence edge passes over one filled level for every 20 anions, which in oxides usually puts it 0.2 to 0.7 eV under the highest, and with nitrogen can put it further. Its conduction edge passes over up to as many empty levels that are spread over fewer than ten atoms.", "run_times": ["r²SCAN and HSE06 on the channel's crystal (8 atoms): 8 s on 16 vCPUs (Intel Xeon).", "melt, quench and vibrations of the glass with PET-MAD, 6 runs (113 atoms): 2,670 to 3,103 s each on 4 vCPUs (AMD EPYC).", "r²SCAN relaxation of the glass in the DFT code, 6 runs (113 atoms): 217 to 506 s each on 16 vCPUs (Intel Xeon).", "levels of the glass in the DFT code, once with HSE06 and twice with dielectric-dependent PBE0, 6 runs (113 atoms): 261 to 676 s each on 16 vCPUs (Intel Xeon).", "melt and quench of the insulator on the channel with PET-MAD, 10 runs (289 atoms): 1,515 to 3,102 s each on 16 vCPUs (AMD EPYC).", "r²SCAN relaxation of the stack in the DFT code, 10 runs (385 atoms): 220 to 1,001 s each on 16 vCPUs (Intel Xeon)."]}